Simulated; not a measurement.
{"formula": "Ca2Rh3Bi4", "space_group": "Fmmm", "property": "relaxed structure and formation energy", "method": {"name": "r²SCAN", "program": "dft", "known_error": "On compounds other than oxides and halides in our tests, it missed measured formation enthalpies by 0.06 eV per atom and volumes by 1.6% on average. Its competing phases and elements may have used any of our builds. Put on one zero, their energies agreed within 0.13 meV per atom in nine of ten, but about one magnetic run in fifty ended in another state."}, "notes": ["The values with spin–orbit coupling rest on a further run, with no atom moved and the spins started along c. All the others leave it out. In our tests on four compounds of Pb, formation energies lay 0.12 eV per atom below measured enthalpies on average without the coupling, and 0.03 below with it.", "The hull is built from a list of measured and predicted phases of these elements, in the same method. Most of those were relaxed by a learned potential and then loosely by DFT, which in a few left the potential's cell as it was.", "In our tests the cohesive energies of 22 transition metals missed by 0.4 eV per atom on average, and a compound carries its elements' errors in proportion.", "Without spin–orbit coupling, which lowers free atoms of Tl, Pb, Bi and Po, the cohesive energy is too high.", "The states at the Fermi level are averaged over about 0.1 eV.", "A label such as Rh1 counts that element's sites, in the structure's order.", "The formation energy is relative to fcc Ca, fcc Rh and rhombohedral Bi.", "Our list of phases has no other structure of this formula, so none was compared.", "The magnetic orders were compared without spin–orbit coupling, which is strong on Rh, and can change which is lowest."], "caution": "Some of these results are doubtful; see the notes after them.", "values": {"formation_energy_eV_per_atom": -0.453, "energy_above_hull_meV_per_atom": 85, "cohesive_energy_eV_per_atom": 3.74, "band_gap_eV": 0.0, "states_at_fermi_level_per_eV_per_atom": 0.39, "unenhanced_sommerfeld_coefficient_mJ_per_K2_per_mol_of_atoms": 0.91, "density_g_per_cm3": 9.22, "volume_Å3_per_atom": 24.5, "magnetic_order": "ferromagnetic", "kind_of_order_is_decided_in_this_method": false, "net_moment_μB_per_formula_unit": 0.73, "formation_energy_with_spin_orbit_eV_per_atom": -0.417, "band_gap_with_spin_orbit_eV": 0.0, "states_at_fermi_level_with_spin_orbit_per_eV_per_atom": 0.43, "dimensions_of_bonding": 3, "is_polar": false, "nearest_neighbours_Å": {"Rh–Bi": 2.7, "Ca–Ca": 3.3}, "neighbours": {"Ca": "1 Ca at 3.30 Å, 6 Rh (2 at 3.38 and 4 at 3.44 Å) and 8 Bi (4 at 3.43, 2 at 3.62 and 2 at 3.73 Å)", "Rh1": "4 Bi at 2.70 Å, 4 Rh at 3.02 Å and 4 Ca at 3.38 Å", "Rh2": "4 Bi at 2.75 Å, 4 Rh (2 at 2.95 and 2 at 3.02 Å) and 4 Ca at 3.44 Å", "Bi": "3 Rh (1 at 2.70 and 2 at 2.75 Å), 4 Bi (1 at 3.37, 1 at 3.44 and 2 at 3.51 Å) and 4 Ca (2 at 3.43, 1 at 3.62 and 1 at 3.73 Å)"}, "lowest_mixture_of_other_formulas": [{"formula": "Ca4Rh7Bi6", "space_group": "Im-3m", "share_of_atoms": 0.63, "formation_energy_eV_per_atom": -0.555, "structure_is_from": "Alexandria"}, {"formula": "RhBi2", "space_group": "P2_1/c", "share_of_atoms": 0.222, "formation_energy_eV_per_atom": -0.22, "structure_is_from": "the Materials Project"}, {"formula": "CaBi", "space_group": "P6_3/mmc", "share_of_atoms": 0.148, "formation_energy_eV_per_atom": -0.939, "structure_is_by_analogy": true}], "energy_above_that_mixture_meV_per_atom": 85}, "structure": {"cell": {"a": 5.896, "b": 10.548, "c": 14.179}, "sites": [["Ca", "8i", 0, 0, 0.3838], ["Rh", "4a", 0, 0, 0], ["Rh", "8e", 0.25, 0.25, 0], ["Bi", "16m", 0, 0.1598, 0.1489]], "relaxed_in": "r²SCAN", "before_relaxation": {"source": "a calculated one from the Alexandria database", "space_group": "Fmmm", "cell": {"a": 5.921, "b": 10.578, "c": 14.188}, "sites": [["Ca", "8i", 0, 0, 0.3846], ["Rh", "4a", 0, 0, 0], ["Rh", "8e", 0.25, 0.25, 0], ["Bi", "16m", 0, 0.16, 0.1517]]}}, "notes_on_the_results": {"notes": ["DFT reaches this structure both by itself and after a learned potential has taken the relaxation's first steps. No distortion of lower symmetry was looked for, except any that an order of spins or orbitals brings, so the crystal may be unstable against one.", "The magnetic order is undecided, since the lowest states are too close to rank with confidence. DFT often gives a metal weak moments that the real one lacks, so this one's may not be real."]}, "run_times": {"relaxation_and_ground_state": ["The learned potential PET-MAD, first guess at the structure, which DFT may not use (9 atoms): 11 s on 4 vCPUs (AMD EPYC).", "r²SCAN single point, 6 runs (9 atoms): from 10 s (160 k-points, light settings) to 21 s (192 k-points, spin-polarised, light settings) on 4 vCPUs (AMD EPYC), summing to 90 s.", "r²SCAN single point, 8 runs (spin-polarised, light settings): from 11 s (9 atoms, 160 k-points) to 63 s (36 atoms, 48 k-points) on 16 vCPUs (AMD EPYC), summing to 2.6 min.", "r²SCAN relaxation, 5 runs (spin-polarised): from 12 s (9 atoms, 81 k-points, 4 steps) to 52 s (18 atoms, 240 k-points, 3 steps) on 16 vCPUs (AMD EPYC), summing to 2.5 min.", "r²SCAN single point with band energies (9 atoms, 480 k-points, bands at 195 k-points, spin-polarised): 38 s on 16 vCPUs (AMD EPYC).", "r²SCAN single point with density of states (9 atoms, 5×5×5 k-mesh, 10×10×10 k-mesh for the density of states, spin-polarised): 17 s on 16 vCPUs (AMD EPYC).", "r²SCAN+SOC single point with density of states (9 atoms, 5×5×5 k-mesh, 10×10×10 k-mesh for the density of states): 53 s on 16 vCPUs (AMD EPYC).", "Together these used 2.0 vCPU-hours."]}}